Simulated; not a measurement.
{"material": "amorphous Zr₀.₇Al₀.₃O₁.₅₉N₀.₁₈ on GaN", "family": "amorphous insulators on GaN and silicon carbide", "design": {"channel": "GaN", "host": "Zr", "guest": "Al", "share": 0.3, "nitrogen": 0.1}, "what": "one cell of amorphous Zr₀.₇Al₀.₃O₁.₅₉N₀.₁₈", "formula": "Al12Zr28N8O62", "method": "Quenched from the melt with the learned potential PET-MAD, which also gave the vibrations, and relaxed with its cell in r²SCAN (our DFT code). The gap with vibrations is from one snapshot, so its difference from the gap at rest is noisy. A gap is at Γ. It passes over one filled level for every 20 anions, and up to as many empty ones that are spread over fewer than ten atoms. The optical permittivity is from r²SCAN in VASP.", "check_against_measurements": {"summary": "Barriers for holes were compared with 18 photoemission values from three groups, mostly of simple oxides on GaN. A change of insulator within one group's values was 0.63 eV off, against 1.03 eV for predicting no change, but among the metal oxides alone it was hardly better than predicting no change. Barriers for electrons failed the same check (1.6 eV off, no better than no change), and oxynitrides, the interface's own dipole and the other properties are unchecked.", "properties": {"barrier for holes": {"bar": "missed, with an error in a change of 0.63 eV, where 0.5 was allowed and predicting no change gives 1.03", "least_change_taken_as_resolved": "0.65 eV"}}, "failed": {"barrier for electrons": "an error in a change of 1.63 eV, against a bar of 0.50 and 1.60 for predicting no change"}}, "known_limit": "Against 12 measured cases on GaN and SiC, ten of this method's conduction edges were within about 0.8 eV, as often high as low. MgO's was about 3 eV too low, and that of an oxide of Al and Ti 1.5 eV too high. So a change in the barrier for electrons between insulators was no better than predicting none.", "caveats": ["By our own rule, a cell is partly crystallised if its cations' strongest Bragg peak is over half a perfect crystal's. Glassy ones have 0.15 to 0.4 of it, and some lie between.", "The hybrid's gaps of these glasses can miss those of real films by about 2 eV either way. Silica's is 9.9 eV against a measured 8.9 (Afanas'ev and Stesmans, 2000), and MgO's barriers on GaN are 2.3 eV for holes and 0.1 for electrons, against a measured 1.2 and 2.8 (Supardan and colleagues, 2019)."], "quench_ps": 13.8, "partly_crystallised": false, "density_g_cm3": 4.61, "optical_permittivity_zz": 4.222, "gap_ev": {"r2scan": 3.872, "hse06": 4.816, "dielectric_dependent_pbe0": 5.458, "dielectric_dependent_pbe0_with_vibrations": 5.217}, "cations": {"Al": {"anions_around": 4.25, "median_bond_angstrom": 1.769}, "Zr": {"anions_around": 6.179, "median_bond_angstrom": 2.145}}, "largest_force_left_ev_angstrom": 0.026, "structure_from_learned_potential": {"lattice_angstrom": [[11.279, 0.0, 0.0], [0.0, 11.279, 0.0], [0.0, 0.0, 11.279]], "sites_fractional": [["O", 0.7148, 0.0691, 0.8658], ["Al", 0.5386, 0.9493, 0.446], ["O", 0.8342, 0.1255, 0.1345], ["N", 0.0005, 0.2566, 0.2361], ["Al", 0.2846, 0.1024, 0.4646], ["O", 0.1615, 0.4788, 0.1746], ["Al", 0.8447, 0.2033, 0.2666], ["O", 0.442, 0.948, 0.1662], ["O", 0.3786, 0.9793, 0.4528], ["Zr", 0.0629, 0.8734, 0.9568], ["O", 0.8737, 0.8539, 0.9945], ["Zr", 0.5715, 0.7943, 0.7509], ["O", 0.6293, 0.4856, 0.2055], ["Zr", 0.4231, 0.853, 0.9794], ["O", 0.5071, 0.674, 0.6267], ["O", 0.1018, 0.5378, 0.9711], ["O", 0.8337, 0.323, 0.6705], ["Zr", 0.5147, 0.5749, 0.0639], ["Al", 0.6156, 0.0623, 0.6286], ["O", 0.3363, 0.7761, 0.8355], ["O", 0.9415, 0.4748, 0.7873], ["Al", 0.9815, 0.5889, 0.882], ["Zr", 0.8214, 0.92, 0.3846], ["O", 0.7184, 0.282, 0.2996], ["Zr", 0.2619, 0.4022, 0.0301], ["O", 0.224, 0.3497, 0.3567], ["N", 0.0728, 0.8457, 0.5938], ["O", 0.9501, 0.0653, 0.9413], ["Al", 0.085, 0.8092, 0.2512], ["Zr", 0.9943, 0.2036, 0.0482], ["O", 0.4458, 0.7288, 0.1267], ["O", 0.4231, 0.4193, 0.1261], ["Zr", 0.2737, 0.4075, 0.5321], ["O", 0.0599, 0.7407, 0.113], ["O", 0.5923, 0.1885, 0.0593], ["Zr", 0.2426, 0.147, 0.8803], ["O", 0.2921, 0.2303, 0.1146], ["Zr", 0.237, 0.6408, 0.8281], ["O", 0.5197, 0.9401, 0.8468], ["Zr", 0.0977, 0.0141, 0.6683], ["O", 0.923, 0.3637, 0.4565], ["Zr", 0.5887, 0.8252, 0.214], ["Zr", 0.7849, 0.2473, 0.5065], ["N", 0.0544, 0.7301, 0.8429], ["O", 0.6477, 0.4945, 0.722], ["O", 0.2549, 0.1212, 0.3072], ["N", 0.386, 0.2647, 0.8613], ["Zr", 0.0553, 0.0864, 0.3209], ["Zr", 0.4925, 0.4164, 0.8288], ["O", 0.6498, 0.8956, 0.0561], ["O", 0.2536, 0.6084, 0.6489], ["O", 0.0973, 0.0621, 0.1264], ["O", 0.466, 0.2574, 0.3045], ["Zr", 0.054, 0.4159, 0.3187], ["O", 0.6226, 0.4706, 0.9613], ["O", 0.0197, 0.1736, 0.697], ["O", 0.4215, 0.3953, 0.6653], ["O", 0.0628, 0.695, 0.3493], ["O", 0.6171, 0.3332, 0.5111], ["O", 0.49, 0.8096, 0.3692], ["N", 0.3582, 0.2343, 0.5204], ["O", 0.9304, 0.9672, 0.7387], ["O", 0.761, 0.1134, 0.6303], ["Zr", 0.1108, 0.6892, 0.5158], ["O", 0.2378, 0.8782, 0.0337], ["O", 0.6707, 0.6737, 0.1264], ["Zr", 0.2846, 0.0227, 0.1414], ["Zr", 0.5354, 0.134, 0.8959], ["Zr", 0.8697, 0.1489, 0.7775], ["N", 0.3553, 0.5227, 0.922], ["O", 0.3697, 0.0518, 0.9703], ["O", 0.9814, 0.9215, 0.2903], ["O", 0.9675, 0.6198, 0.6096], ["O", 0.9346, 0.5305, 0.2149], ["O", 0.4145, 0.5233, 0.476], ["Al", 0.058, 0.5848, 0.1202], ["Zr", 0.7632, 0.5881, 0.2728], ["Zr", 0.7827, 0.0092, 0.0136], ["Zr", 0.7682, 0.4161, 0.846], ["O", 0.2863, 0.7422, 0.4657], ["O", 0.7072, 0.5608, 0.4383], ["O", 0.5111, 0.1376, 0.7081], ["O", 0.1139, 0.4965, 0.4749], ["N", 0.5561, 0.7108, 0.9151], ["O", 0.5836, 0.1063, 0.4791], ["O", 0.1554, 0.3759, 0.6598], ["O", 0.1502, 0.9879, 0.8447], ["O", 0.653, 0.9581, 0.3302], ["Zr", 0.7348, 0.7308, 0.9627], ["Al", 0.5061, 0.2373, 0.455], ["Al", 0.3132, 0.2631, 0.2646], ["Zr", 0.5872, 0.5084, 0.5552], ["O", 0.134, 0.276, 0.9561], ["O", 0.8394, 0.5832, 0.9493], ["O", 0.8201, 0.843, 0.5344], ["O", 0.7475, 0.7756, 0.7797], ["N", 0.8771, 0.1094, 0.3963], ["O", 0.7655, 0.7659, 0.2928], ["Al", 0.3841, 0.2264, 0.685], ["Al", 0.3378, 0.8501, 0.3699], ["O", 0.2203, 0.8874, 0.2747], ["O", 0.8691, 0.2809, 0.9234], ["Al", 0.3739, 0.6537, 0.5536], ["Zr", 0.9168, 0.7987, 0.6763], ["Zr", 0.9924, 0.4324, 0.6199], ["Zr", 0.581, 0.3156, 0.1784], ["O", 0.2622, 0.1215, 0.7049], ["O", 0.5819, 0.9141, 0.5969], ["O", 0.6304, 0.2904, 0.8363], ["O", 0.1334, 0.0741, 0.4884]]}, "structure_after_r2scan": {"lattice_angstrom": [[10.921, 0.08, -0.052], [0.08, 11.391, -0.049], [-0.052, -0.049, 11.53]], "sites_fractional": [["O", 0.7206, 0.0747, 0.8697], ["Al", 0.5366, 0.9488, 0.4479], ["O", 0.8296, 0.125, 0.1323], ["N", 0.9975, 0.2544, 0.2386], ["Al", 0.2796, 0.1038, 0.4905], ["O", 0.1645, 0.4779, 0.188], ["Al", 0.8383, 0.1979, 0.2651], ["O", 0.4451, 0.9547, 0.1547], ["O", 0.3734, 0.9795, 0.4617], ["Zr", 0.0732, 0.868, 0.95], ["O", 0.8819, 0.8514, 0.9868], ["Zr", 0.5558, 0.7983, 0.7536], ["O", 0.6326, 0.4843, 0.1917], ["Zr", 0.4237, 0.8607, 0.9819], ["O", 0.5092, 0.6738, 0.6257], ["O", 0.0865, 0.5161, 0.9918], ["O", 0.8567, 0.3081, 0.6706], ["Zr", 0.5122, 0.5791, 0.0584], ["Al", 0.6244, 0.0577, 0.6277], ["O", 0.3513, 0.7816, 0.8164], ["O", 0.9446, 0.4777, 0.7868], ["Al", 0.9888, 0.5817, 0.8894], ["Zr", 0.8192, 0.9188, 0.3798], ["O", 0.7111, 0.2803, 0.2955], ["Zr", 0.2532, 0.4046, 0.0379], ["O", 0.2181, 0.3491, 0.368], ["N", 0.0751, 0.8332, 0.6058], ["O", 0.9599, 0.0627, 0.9466], ["Al", 0.0812, 0.8104, 0.2471], ["Zr", 0.994, 0.2046, 0.0536], ["O", 0.4429, 0.7335, 0.1233], ["O", 0.422, 0.4271, 0.1182], ["Zr", 0.2764, 0.4127, 0.5333], ["O", 0.0643, 0.7333, 0.1162], ["O", 0.5803, 0.1948, 0.0545], ["Zr", 0.2223, 0.1499, 0.8504], ["O", 0.294, 0.2387, 0.1332], ["Zr", 0.2506, 0.6462, 0.8115], ["O", 0.5189, 0.9485, 0.8529], ["Zr", 0.101, 0.9978, 0.6651], ["O", 0.9214, 0.3604, 0.4593], ["Zr", 0.5851, 0.8275, 0.2111], ["Zr", 0.7924, 0.2383, 0.509], ["N", 0.0726, 0.7156, 0.8505], ["O", 0.6592, 0.4901, 0.7197], ["O", 0.2552, 0.1195, 0.3193], ["N", 0.3764, 0.2614, 0.8396], ["Zr", 0.059, 0.0803, 0.3189], ["Zr", 0.4876, 0.4145, 0.8255], ["O", 0.6543, 0.8946, 0.0565], ["O", 0.2561, 0.6055, 0.6365], ["O", 0.0982, 0.0657, 0.1335], ["O", 0.466, 0.2652, 0.3094], ["Zr", 0.0469, 0.4107, 0.3232], ["O", 0.6202, 0.4817, 0.9505], ["O", 0.0546, 0.1637, 0.7513], ["O", 0.4317, 0.4033, 0.6592], ["O", 0.0487, 0.7096, 0.353], ["O", 0.6259, 0.3308, 0.5126], ["O", 0.4843, 0.8157, 0.3643], ["N", 0.3633, 0.2406, 0.5195], ["O", 0.9299, 0.9663, 0.736], ["O", 0.7727, 0.1096, 0.6335], ["Zr", 0.1041, 0.6854, 0.5114], ["O", 0.2394, 0.8822, 0.0331], ["O", 0.6726, 0.6763, 0.1238], ["Zr", 0.2861, 0.0417, 0.1352], ["Zr", 0.5294, 0.1374, 0.8937], ["Zr", 0.8773, 0.1486, 0.7843], ["N", 0.3485, 0.5236, 0.9186], ["O", 0.3525, 0.0677, 0.9665], ["O", 0.9729, 0.924, 0.2774], ["O", 0.9553, 0.6235, 0.6094], ["O", 0.9314, 0.5294, 0.2229], ["O", 0.4172, 0.5255, 0.4715], ["Al", 0.0556, 0.5804, 0.1303], ["Zr", 0.7573, 0.5881, 0.2725], ["Zr", 0.7884, 0.0068, 0.0117], ["Zr", 0.77, 0.4198, 0.8516], ["O", 0.2809, 0.744, 0.462], ["O", 0.7018, 0.5573, 0.4335], ["O", 0.5234, 0.1381, 0.7077], ["O", 0.1068, 0.5009, 0.4763], ["N", 0.5522, 0.7183, 0.9172], ["O", 0.5889, 0.1041, 0.4821], ["O", 0.1549, 0.3738, 0.6554], ["O", 0.1644, 0.971, 0.8328], ["O", 0.6475, 0.9606, 0.3289], ["Zr", 0.7353, 0.7326, 0.9616], ["Al", 0.5141, 0.2374, 0.4524], ["Al", 0.3076, 0.2592, 0.2817], ["Zr", 0.5905, 0.5051, 0.5584], ["O", 0.141, 0.2684, 0.9656], ["O", 0.8394, 0.5834, 0.9477], ["O", 0.8179, 0.8497, 0.5317], ["O", 0.7417, 0.7777, 0.781], ["N", 0.874, 0.1064, 0.3931], ["O", 0.7583, 0.7652, 0.2958], ["Al", 0.3916, 0.2222, 0.6774], ["Al", 0.3282, 0.8572, 0.3745], ["O", 0.214, 0.8954, 0.2744], ["O", 0.8731, 0.2811, 0.9257], ["Al", 0.3767, 0.6566, 0.5442], ["Zr", 0.9038, 0.7971, 0.672], ["Zr", 0.9885, 0.4375, 0.62], ["Zr", 0.5733, 0.3168, 0.1767], ["O", 0.2735, 0.104, 0.6738], ["O", 0.5796, 0.9135, 0.5986], ["O", 0.6293, 0.2941, 0.8414], ["O", 0.1218, 0.0686, 0.4922]]}, "run_times": ["r²SCAN and HSE06 on the channel's crystal in our DFT code (4 atoms): 11 s on 16 vCPUs (Intel Xeon).", "melt, quench and vibrations of the glass with PET-MAD, 6 runs (110 atoms): 2,106 to 2,464 s each on 4 vCPUs (AMD EPYC).", "r²SCAN relaxation of the glass in our DFT code, 6 runs (110 atoms): 130 to 495 s each on 16 vCPUs (AMD EPYC, Intel Xeon).", "levels of the glass in our DFT code, once with HSE06 and twice with dielectric-dependent PBE0, 6 runs (110 atoms): 239 to 663 s each on 16 vCPUs (AMD EPYC, Intel Xeon).", "melt and quench of the insulator on the channel with PET-MAD, 10 runs (287 atoms): 683 to 1,564 s each on 16 vCPUs (AMD EPYC, Intel Xeon).", "r²SCAN relaxation of the stack in our DFT code, 10 runs (377 atoms): 298 to 596 s each on 16 vCPUs (AMD EPYC, Intel Xeon)."]}